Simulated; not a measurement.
{"series": "Exchange of GeH3 in GeH3(GeH3) with a co-reactant, in the gas", "what_changes": "the co-reactant", "about": "These values are gathered from the members' own records, and the series may have further members that aren't given here. A pair of members is compared in the methods that have both. The methods disagree on it if two put it in opposite orders, each by more than any stated margin, and it's otherwise too close to tell if one is within that margin. Signs are counted likewise. A percentage is null where the mean size is within the margin. Agreement between methods doesn't show that they're right.", "quantities": [{"quantity": "the reaction's enthalpy at 298 K, in kJ/mol", "methods_and_checks": ["Single points, in Gaussian bases, on PBE0-D3(BJ) structures, with shared vibrational and spin–orbit terms. CCSD(T) is in a triple-zeta basis, with MP2's correction to quadruple zeta. A member may never have been made. The check that follows covers only the members that are marked as within it. On 30 measured exchange enthalpies (nearly all the mean, per ligand, of replacing all of a centre's halides, methyls or hydrides with HF or water), ωB97M-V is off by a mean of 5 kJ/mol (11%), and passes the marks that were set beforehand."], "members": [{"member": "HF, which leaves F on the centre and gives H–GeH3", "ωB97M-V": -25.3, "PBE0-D3(BJ)": -12.9, "r²SCAN-D4": -25.3, "ωB97M(2)": -24.6, "CCSD(T)": -16.9}, {"member": "NH3, which leaves NH2 on the centre and gives H–GeH3", "ωB97M-V": 32.4, "PBE0-D3(BJ)": 40.3, "r²SCAN-D4": 35.6, "ωB97M(2)": 31.8, "CCSD(T)": 33.5}, {"member": "H2O, which leaves OH on the centre and gives H–GeH3", "ωB97M-V": 11.4, "PBE0-D3(BJ)": 21.4, "r²SCAN-D4": 12.2, "ωB97M(2)": 10.4, "CCSD(T)": 14.5}], "agreement": {"margin": 4.0, "all methods": {"on_each_member's_sign": {"agree": 3, "disagree": 0}, "on_each_pair's_order": {"agree": 3, "disagree": 0}}, "PBE0-D3(BJ) against ωB97M-V": {"on_each_member's_sign": {"agree": 3, "disagree": 0}, "on_each_pair's_order": {"agree": 3, "disagree": 0}, "mean_difference": 10.1, "mean_absolute_difference_as_percent_of_the_mean_size": 43.8, "mean_absolute_difference_in_changes_between_members_as_percent_of_their_mean_size": 7.8}, "r²SCAN-D4 against ωB97M-V": {"on_each_member's_sign": {"agree": 3, "disagree": 0}, "on_each_pair's_order": {"agree": 3, "disagree": 0}, "mean_difference": 1.33, "mean_absolute_difference_as_percent_of_the_mean_size": 5.8, "mean_absolute_difference_in_changes_between_members_as_percent_of_their_mean_size": 5.5}, "ωB97M(2) against ωB97M-V": {"on_each_member's_sign": {"agree": 3, "disagree": 0}, "on_each_pair's_order": {"agree": 3, "disagree": 0}, "mean_difference": -0.3, "mean_absolute_difference_as_percent_of_the_mean_size": 3.3, "mean_absolute_difference_in_changes_between_members_as_percent_of_their_mean_size": 2.9}, "CCSD(T) against ωB97M-V": {"on_each_member's_sign": {"agree": 3, "disagree": 0}, "on_each_pair's_order": {"agree": 3, "disagree": 0}, "mean_difference": 4.2, "mean_absolute_difference_as_percent_of_the_mean_size": 18.2, "mean_absolute_difference_in_changes_between_members_as_percent_of_their_mean_size": 12.7}}}, {"quantity": "the saddle point's enthalpy over the separate reactants at 298 K, in kJ/mol", "methods_and_checks": ["Single points, in Gaussian bases, on PBE0-D3(BJ) structures, with shared vibrational and spin–orbit terms. CCSD(T) is in a triple-zeta basis, with MP2's correction to quadruple zeta. A member may never have been made. The check that follows covers only the members that are marked as within it. A check on 9 measured activation energies (of β-hydride elimination from alkyls of B, Al and Ga, and of the decay of SiH4, Si2H6 and GeH4) missed its marks, as only 5 gave a saddle in PBE0. With ωB97M-V added for such saddles, 9 of the same cases give one, and ωB97M-V is off by a mean of 10 kJ/mol (6.3%), and most on Si2H6, whose saddle lies under its products. Its changes between like molecules are 83% off, and too few are clear for a verdict. Any complex of the two reactants isn't calculated here. Where a Lewis acid meets a base such as NH3 or H2O, the barrier from their complex can be higher by 100 kJ/mol or more."], "members": [{"member": "HF, which leaves F on the centre and gives H–GeH3", "ωB97M-V": 176.4, "PBE0-D3(BJ)": 169.9, "r²SCAN-D4": 158.7, "ωB97M(2)": 185.2, "CCSD(T)": 193.6}, {"member": "NH3, which leaves NH2 on the centre and gives H–GeH3", "ωB97M-V": 179.8, "PBE0-D3(BJ)": 168.9, "r²SCAN-D4": 171.8, "ωB97M(2)": 185.9, "CCSD(T)": 187.2}, {"member": "H2O, which leaves OH on the centre and gives H–GeH3", "ωB97M-V": 189.1, "PBE0-D3(BJ)": 181.1, "r²SCAN-D4": 177.0, "ωB97M(2)": 196.8, "CCSD(T)": 200.9}], "agreement": {"margin": 4.0, "all methods": {"on_each_member's_sign": {"agree": 3, "disagree": 0}, "on_each_pair's_order": {"agree": 2, "disagree": 1}}, "PBE0-D3(BJ) against ωB97M-V": {"on_each_member's_sign": {"agree": 3, "disagree": 0}, "on_each_pair's_order": {"agree": 2, "disagree": 0, "too_close_to_tell": 1}, "mean_difference": -8.47, "mean_absolute_difference_as_percent_of_the_mean_size": 4.7, "mean_absolute_difference_in_changes_between_members_as_percent_of_their_mean_size": 34.6}, "r²SCAN-D4 against ωB97M-V": {"on_each_member's_sign": {"agree": 3, "disagree": 0}, "on_each_pair's_order": {"agree": 2, "disagree": 0, "too_close_to_tell": 1}, "mean_difference": -12.6, "mean_absolute_difference_as_percent_of_the_mean_size": 6.9, "mean_absolute_difference_in_changes_between_members_as_percent_of_their_mean_size": 76.4}, "ωB97M(2) against ωB97M-V": {"on_each_member's_sign": {"agree": 3, "disagree": 0}, "on_each_pair's_order": {"agree": 2, "disagree": 0, "too_close_to_tell": 1}, "mean_difference": 7.53, "mean_absolute_difference_as_percent_of_the_mean_size": 4.1, "mean_absolute_difference_in_changes_between_members_as_percent_of_their_mean_size": 21.3}, "CCSD(T) against ωB97M-V": {"on_each_member's_sign": {"agree": 3, "disagree": 0}, "on_each_pair's_order": {"agree": 2, "disagree": 0, "too_close_to_tell": 1}, "mean_difference": 12.1, "mean_absolute_difference_as_percent_of_the_mean_size": 6.7, "mean_absolute_difference_in_changes_between_members_as_percent_of_their_mean_size": 77.2}}}]}